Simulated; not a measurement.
{"formula": "Sr2PdPtN", "space_group": "P4/mmm", "property": "electric field gradients and quadrupole couplings", "method": {"name": "r²SCAN", "program": "dft", "known_error": "In our tests on 74 crystals, 83 quadrupole couplings of various elements lay typically 10% from the measured ones, and within 25% four times in five, though small ones can be far off."}, "notes": ["The gradients are for atoms at rest. Vzz is the tensor's principal value of largest size. A coupling is the size of eQVzz/h, for the isotope's tabulated quadrupole moment Q (Stone, IAEA, INDC(NDS)-0833, 2021).", "Spin–orbit coupling is left out, which can move the gradients at and beside Pt. In our tests it moved some heavy elements' by next to nothing, and Bi's in Bi₂Se₃ by over half."], "caution": "Some of these results are doubtful; see the notes after them.", "values": {"sites": {"Sr": {"Vzz_1e21_V_per_m2": -8.51, "asymmetry": 0.06, "isotope": "87Sr", "quadrupole_coupling_size_MHz": 62.8, "highest_NQR_line_MHz": 10.5}, "Pd": {"Vzz_1e21_V_per_m2": null}, "Pt": {"Vzz_1e21_V_per_m2": null}, "N": {"Vzz_1e21_V_per_m2": -0.5, "asymmetry": 0.0, "Vzz_axis": "along c (towards a neighbouring Pt)", "isotope": "14N", "quadrupole_coupling_size_MHz": 0.245, "highest_NQR_line_MHz": 0.184}}}, "structure": {"cell": {"a": 5.366, "c": 3.801}, "sites": [["Sr", "2e", 0, 0.5, 0.5], ["Pd", "1a", 0, 0, 0], ["Pt", "1c", 0.5, 0.5, 0], ["N", "1d", 0.5, 0.5, 0.5]], "relaxed_in": "r²SCAN", "starting_structure": "a calculated one from the Alexandria database"}, "ground_state": {"method": "r²SCAN", "program": "dft", "energy_above_hull_meV_per_atom": 84, "magnetic_order": "none"}, "notes_on_the_results": {"notes": ["In 10²¹ V/m², Vzz comes out as −1.88 (asymmetry 0.00) at Pd and −45.9 (asymmetry 0.00) at Pt. That isn't given as a value, since it's what is left of large parts that cancel, on which our codes have disagreed.", "At N, a coarser mesh of k-points changes the gradient by 9%.", "By Löwdin's projections, N's p orbital along the axis of Vzz holds 1.40 electrons, and the two across it 1.39 each on average. These counts move charge from anions to cations, so they compare only between sites with like neighbours, and to about 0.03 electron. In our tests an imbalance of under 0.2 electron followed the gradient poorly.", "At Sr, a coarser mesh of k-points may change the gradient by up to a quarter, or by 0.04 × 10²¹ V/m² where it is small."]}, "run_times": {"this_property": ["r²SCAN single point with electric field gradients, 2 runs (5 atoms): 26 s (3,564 k-points) and 28 s (1,764 k-points) on 4 vCPUs.", "r²SCAN single point (5 atoms, 784 k-points): 11 s on 4 vCPUs (AMD EPYC).", "Together these used 4.3 vCPU-minutes."]}}